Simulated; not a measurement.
{"film": "amorphous In–Ga–Zn oxide (In:Ga:Zn = 1:1:2)", "defect": "one Cl in place of an O", "series": "Cl atoms in place of O in amorphous In–Ga–Zn oxide (In:Ga:Zn = 1:1:2), from site to site", "method": "Plane-wave PAW DFT in our DFT code, at the one k-point (¼, ¼, ¼) and at the film's own fixed lattice. r²SCAN found the structures, with the middle of a smooth cutoff at 330 eV in the searches and then at 540 eV. HSE06, DD-PBE0 and HISS are single points at those structures, at 510 eV. DD-PBE0 has 1/ε∞ = 0.28 of exact exchange, by the film's calculated ε∞, and HISS is a double range-separated hybrid. An even number of electrons was relaxed without spin, and then tested for a lower magnetic state in r²SCAN, but not in the hybrids. \"HSE06, relaxed\" is no single point, but has each structure converged again in HSE06. At each charge DFT relaxed starting structures about the site. Where a first round of those gave a form of the wanted sort, with an even number of electrons, a learned potential proposed more. The lowest form of that sort was taken, which needn't be the lowest in the cell. Where hops were searched, it then settled, step by step, into any lower minimum that it reaches with its charge kept, either over less than 0.2 eV or, if that minimum is no hop away, by a way no higher than its lowest hop. The film wasn't annealed about it. At +1 it's the ion Cl⁻ at the chosen O's site, or within 2.5 Å of it. At −1, r²SCAN searched for a form that traps two further electrons on metals, of which one lies within 4.2 Å of that site or of the ion. Where there is none, or the level (+1/−1) lies over the conduction edge, it's a shallow donor as far as this search shows, and any such trap is at most metastable. Its starts had the ion at or beside its site, so that form and level are for an ion that has had no time to diffuse away. Parting into a neutral vacancy and a distant ion is often lower, and is estimated apart, where both were calculated. That adds the vacancy's formation energy to that of the added ion that is its cell's lowest in r²SCAN, with no interaction or barrier. Charge 0 wasn't searched, since all three traps of one electron that we tested gave it to the band in a larger cell. A formation energy has the Fermi level at the same method's conduction edge, counts Cl from ½Cl₂ and O from ½O₂ at rest, and has Kumagai and Oba's correction for a charge's images. A level (q/q′) is the Fermi level at which those charges' lowest forms tie. Unless they say otherwise, levels are counted from the same method's conduction edge in the perfect cell, with its atoms at rest, so a positive one is in the band. The valence edge is that cell's highest filled level, and a level under it means that the holes would rather be in the band. Two charges' forms may lie at different places, and what is calculated from both then includes the energy of that move. The edges are from a 2×2×2 mesh through Γ. Electrons that spread over more than a quarter of the atoms are the band's, and give no value. Atoms' charges and spins, lengths and harmonic wavenumbers are r²SCAN's, the last with all but the defect's own atoms held. A free energy adds the ideal gases, those atoms' modes and an O₂'s spin states, less the chosen O's three modes for each O of the film that those atoms include or replace, and no other change in the film's vibrations or edges. To see whether the glass itself had relaxed, each of r²SCAN's forms was undone and relaxed, which can miss a gain. A form one hop away wasn't, and may include one. It's the end of a hop that was recorded, and others may end lower. In, Ga and Zn count as bonded to O, F or N within 2.65, 2.35 and 2.5 Å, and to Cl within 0.35 more. Two anions are bonded within 2.1 Å, or 2.3 with Cl. A metal's count of O leaves out an added O₂. Its bond to O is broken or made if it passes that length by 0.15 Å on both sides. Coordinates are in Å from the middle of the defect's anions, or from the O that has most of a lone hole, as are a form's distances to the chosen site and to other forms. The film's change leaves out any atom that is added or taken out, with its bonds.", "film's_making": "The film is modelled by 8 cubic, periodic and stoichiometric cells of 162 atoms, with no surface and no hydrogen of their own. A learned potential cooled each from a melt, at 30 K/ps from 1,900 to 700 K, at no pressure. Most compositions were cooled more slowly, but those like this one then tend to crystallise. r²SCAN relaxed the cells to zero pressure, though a cube keeps a shear stress of about 1 GPa, and aged them: it put a vacancy (neutral, and +2) or a proton at each O, or a hydride beside each metal atom, relaxed, undid that and relaxed again, and kept any form that was over 0.04 eV lower with no O–O or metal–metal bond. A wider search can still find lower ones. A sputtered or ALD film isn't made so, and its structure may differ.", "known_errors": "At 30 sites of ten such defects in three compositions, r²SCAN's search was repeated with up to twice the starts and other random shakes. Of their 55 forms, 51 kept their energy within 0.05 eV. The other four differed by 0.3 to 0.5 eV (20 to 35% of r²SCAN's mean gap), two each way, so a search can miss a lower form. The two that fell were among the five traps beside F or Cl, so the level (+1/−1) may well be too high, there by 0.15 eV. In cells four times as large, relaxed again in r²SCAN at the lower cutoff and with no new search, 55 formation energies moved by 0.13 eV, and 39 levels by 0.12 (root mean squares; both about 9% of that gap). Those of charged added O, of two holes and of two trapped electrons moved by up to 0.5. At the same structures, 16 r²SCAN levels differed in VASP by 0.04 eV, and 47 formation energies by 0.08 (root mean squares; 3 and 6% of that gap). At 15 sites this defect's formation energy at +1 was higher there, by 0.13 eV (9%) on average, for a reason that we haven't traced. From each method's conduction edge, 27 two-electron levels of added O, and of N, F or Cl in an O's place, lay on average 0.60 eV higher in r²SCAN than in the RPA with G₀W₀'s edge, and 0.42 higher in HSE06 (20 and 14% of G₀W₀'s gap). DD-PBE0's and HISS's differed from the RPA's by 2 and 4% of it (root mean squares).", "lab_check": "No energy or level of this defect in an amorphous film was compared with a measurement, so those and their trends with composition are unchecked. In crystals, the enthalpies of making ZnCl₂, GaCl₃ and InCl₃ from their metals' oxides and Cl₂, with O₂ given off, were compared with measured ones, at 298 K and with r²SCAN's harmonic modes. HSE06's were 0.06 eV off for each Cl (a root mean square; 25% of these small enthalpies), within our bar of 0.2 eV, r²SCAN's 28%, DD-PBE0's 24% and HISS's 9%. HSE06's changes between metals were off by 12% of the measured changes, within our bar of 50%. None has dispersion, which would lower these open crystals, so errors may cancel there. HSE06's gap of amorphous InGaZnO₄ is 21% under measured ones, and DD-PBE0's and HISS's are 8 to 9% over.", "cell": {"atoms": "In18 Ga18 Zn36 O90", "side_Å": 12.83, "film's_density_g/cm³": 5.67}, "site": "cell 5, site 81 (InGaZn2), an O that was chosen at random, apart from its cell's others", "that_O_in_the_perfect_film": {"its_metals_(and_how_many_O_each_has)": "Zn at 1.94 Å (4 O), Zn at 2.00 Å (4 O), In at 2.12 Å (5 O), Ga at 2.14 Å (5 O)", "Bader_charge_e": -1.28, "electron's_potential_energy_over_the_mean_at_O_eV": -0.39, "atoms_within_3.5_Å_of_it_xyz": "O 0.00 0.00 0.00; Zn -0.58 -1.82 -0.34; Zn -1.70 0.74 -0.75; In 1.73 0.58 -1.07; Ga 0.33 1.36 1.62; O 1.16 2.35 0.23; O 0.64 -0.07 2.82; O -1.25 2.27 1.37; O -1.10 -2.47 1.54; O -1.09 2.47 -1.69; O 0.58 -2.71 -1.60; O 1.05 0.76 -3.01; O -3.26 0.50 0.32; Zn -1.16 -1.22 2.99"}, "cell's_gap_eV": {"r²SCAN": 1.43, "HSE06": 2.56, "DD-PBE0": 3.55, "HISS": 3.47, "HSE06, relaxed": 2.6}, "calculated_static_permittivity_in_the_correction": 11.5, "charges": [{"charge": "+1", "starting_structures": "26", "it_is": "a chloride ion", "its_anions": [{"atom": "Cl", "its_metals_(and_how_many_O_each_has)": "Zn at 2.36 Å (3 O), In at 2.49 Å (4 O)", "Bader_charge_e": -0.65}], "from_the_chosen_site_Å": 0.86, "film's_change": {"furthest_move": "Zn by 3.59 Å", "move_over_0.5_Å": "7 Zn, 9 O and 1 Ga", "bonds_broken": "1 In–O and 6 Zn–O", "bonds_made": "1 In–O and 7 Zn–O"}, "atoms_within_3.5_Å_xyz": "Cl 0.00 0.00 0.00; Zn -0.29 -2.32 0.36; In 2.29 0.74 -0.62; O 1.74 2.27 0.82; O -2.18 -2.12 0.06; Ga 1.01 1.62 2.43; O -0.65 2.31 2.05; Zn -2.63 -1.10 -1.48; O 0.95 -2.93 -0.99; O 1.77 1.05 -2.56; O 0.12 -2.49 2.22; O -0.44 2.98 -1.44", "its_own_atoms'_wavenumbers_cm⁻¹": [282, 188, 96], "of_which_the_images'_correction_in_r²SCAN_eV": 0.12, "to_add_for_a_free_energy_eV": {"against": "1 bar of Cl₂ and 0.2 bar of O₂"}}, {"charge": "−1", "starting_structures": "43, of which 28 shared their charge with a band, or had no bond to hold it", "it_is": "a chloride ion, with two electrons trapped near it", "its_anions": [{"atom": "Cl", "its_metals_(and_how_many_O_each_has)": "Zn at 2.24 Å (4 O), Zn at 2.36 Å (3 O), In at 2.64 Å (3 O)", "Bader_charge_e": -0.67}], "trapped_electrons": {"of_the_highest_filled_level": "Ga with 3 O has 19% (and gains 0.61 e), In with 3 O has 16% (and gains 0.56 e)", "closest_of_those_metals": "Ga–In at 2.67 Å, against 3.13 in the perfect film"}, "from_the_chosen_site_Å": 0.9, "film's_change": {"furthest_move": "O by 1.86 Å", "move_over_0.5_Å": "9 O, 7 Zn, 1 Ga and 1 In", "bonds_broken": "3 In–O, 1 Ga–O and 4 Zn–O", "bonds_made": "2 In–O and 7 Zn–O"}, "its_own_atoms'_wavenumbers_cm⁻¹": [313, 238, 97], "trapped_electrons'_Kohn–Sham_level_from_the_conduction_edge_eV": {"r²SCAN": -0.72, "HSE06": -1.44, "DD-PBE0": -2.34, "HISS": -2.05, "HSE06, relaxed": -1.46}, "of_which_the_images'_correction_in_r²SCAN_eV": 0.13, "to_add_for_a_free_energy_eV": {"against": "1 bar of Cl₂ and 0.2 bar of O₂"}}], "between_the_charges'_forms_in_r²SCAN_Å": {"+1 and −1": 0.7}, "levels_from_the_conduction_edge_eV": {"(+1/−1)": {"r²SCAN": 1.1, "HSE06": 0.91, "DD-PBE0": 0.47, "HISS": 0.56, "HSE06, relaxed": 0.88}}, "stablest_of_these_charges_at_the_conduction_edge,_before_any_hop": {"r²SCAN": "+1", "HSE06": "+1", "DD-PBE0": "+1", "HISS": "+1", "HSE06, relaxed": "+1"}, "those_methods_agree_on_it": true, "formation_energy_of_this_site's_bare_vacancy,_before_any_settling_elsewhere,_by_charge_eV": {"+2": {"r²SCAN": 4.24, "HSE06": 4.57, "DD-PBE0": 5.46, "HISS": 5.6, "HSE06, relaxed": 4.59}, "0": {"r²SCAN": 3.58, "HSE06": 3.4, "DD-PBE0": 3.46, "HISS": 3.77, "HSE06, relaxed": 3.39}}, "if_it_parts_into_that_vacancy_and_a_distant_ion": {"added_ions_compared_in_this_cell": 1, "formation_energy_of_the_lowest_at_−1_eV": {"r²SCAN": -1.39, "HSE06": -1.23, "DD-PBE0": -1.69, "HISS": -1.73, "HSE06, relaxed": -1.27}, "its_sum_with_the_neutral_vacancy's_eV": {"r²SCAN": 2.2, "HSE06": 2.17, "DD-PBE0": 1.77, "HISS": 2.04, "HSE06, relaxed": 2.13}, "that_sum_over_the_searched_form_at_−1_eV": {"r²SCAN": -1.13, "HSE06": -1.13, "DD-PBE0": -1.1, "HISS": -1.06, "HSE06, relaxed": -1.15}, "level_(+1/−1)_with_that_sum,_from_the_conduction_edge_eV": {"r²SCAN": 0.53, "HSE06": 0.34, "DD-PBE0": -0.08, "HISS": 0.02, "HSE06, relaxed": 0.31}}, "notes": ["At charge +1, this is the form into which it settled while its hops were searched, 0.61 eV under the first search's lowest in r²SCAN. ", "At charge +1, the film doesn't go back once the defect is undone, but in r²SCAN stays 0.35 eV over where it began.", "At charge −1, the film doesn't go back once the defect is undone, but in r²SCAN stays 0.82 eV over where it began.", "In r²SCAN, HSE06, DD-PBE0, HISS and relaxed HSE06 it's a shallow donor here, unless the ion can leave its site behind, and this form at −1 is at most metastable."], "note_on_the_runs": "A run of rough relaxations has up to four, with the time of all and the steps of the longest.", "run_times": ["rough r²SCAN relaxations of a search, in our DFT code, 42 runs (162 atoms): 115 to 2,385 s each on 4 vCPUs (AMD EPYC, Intel Xeon).", "relaxations with a learned potential, and not DFT (162 atoms): 7 s on one shared H100.", "r²SCAN relaxation and single point, in our DFT code, 7 runs (162 atoms): 171 to 620 s each on 8 vCPUs (AMD EPYC, Intel Xeon).", "single points in HSE06, DD-PBE0, HISS, with the search for lower states, in our DFT code, 3 runs (162 atoms): 44 to 61 s each on one H100.", "HSE06 relaxation and single point, in our DFT code, 3 runs (162 atoms): 22 to 28 s each on one H100.", "r²SCAN force constants by finite differences, in our DFT code, 4 runs (162 atoms): 172 to 624 s each on 8 vCPUs (AMD EPYC, Intel Xeon).", "the molecule Cl₂ in each method, with its modes, in our DFT code (2 atoms): 194 s on 8 vCPUs (Intel Xeon).", "the molecule O₂ in each method, in our DFT code (2 atoms): 54 s on one H200.", "rough r²SCAN relaxations of a search, in our DFT code (162 atoms): 54 s on 8 vCPUs (AMD EPYC).", "single points in HSE06, DD-PBE0, HISS, with the search for lower states, in our DFT code (162 atoms): 36 s on one H200.", "HSE06 relaxation and single point, in our DFT code (162 atoms): 22 s on one H200.", "single points in r²SCAN, HSE06, DD-PBE0, HISS, with the search for lower states, in our DFT code (162 atoms): 134 s on one H200.", "single points in HSE06, with the search for lower states, in our DFT code (162 atoms): 33 s on one H200."]}